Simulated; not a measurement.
{"formula": "C12H9Cl3N2Sn", "space_group": "P-1", "property": "Bader charges", "method": {"name": "r²SCAN+rVV10, with Bader's analysis of the density", "program": "our DFT code", "known_error": "In our tests on over 100 crystals, our DFT code's and VASP's mean charges of an element differed by 0.01 e in the median, and by about 0.3 e at most, in perchlorates, where our DFT code's match a calculation with all the electrons."}, "notes": ["Sites are numbered by element in the order of the structure's list, and are given only where an element's atoms differ by 0.05 e or more.", "A Bader charge is not an oxidation state: in a salt it's usually smaller, and in an alloy it also counts how the atoms share the space.", "Our own script averages the atoms' charges, and gives any maximum of the density on a bond between two like atoms of a non-metal or metalloid to those atoms.", "The values leave out spin–orbit coupling."], "caution": "The crystal's structure or ground state is in some doubt; see the notes after the results.", "values": {"mean_charges_e": {"N": -0.56, "H": 0.08, "Sn": 1.98, "C": 0.02, "Cl": -0.59}, "charges_of_unlike_sites_e": {"N1": -0.48, "N2": -0.65, "C1": -0.02, "C2": -0.02, "C3": -0.01, "C4": 0.01, "C5": 0.38, "C6": -0.03, "C7": 0.36, "C8": -0.39, "C9": -0.02, "C10": -0.02, "C11": -0.03, "C12": -0.01, "Cl1": -0.57, "Cl2": -0.64, "Cl3": -0.57}, "mean_basin_volumes_Å3": {"N": 12.2, "H": 6.6, "Sn": 15.3, "C": 10.8, "Cl": 34.3}}, "structure": {"cell": {"a": 6.956, "b": 9.368, "c": 11.663, "alpha": 106.27, "beta": 102.86, "gamma": 102.61}, "sites": [["N", "2i", 0.2482, 0.4177, 0.4013], ["N", "2i", 0.2476, 0.5573, 0.4298], ["H", "2i", 0.2148, -0.0149, 0.095], ["H", "2i", 0.2147, 0.1208, 0.9396], ["H", "2i", 0.232, 0.1312, 0.3133], ["H", "2i", 0.2453, 0.4318, 0.611], ["H", "2i", 0.2451, 0.4005, 0.0024], ["H", "2i", 0.2578, 0.5742, 0.8282], ["H", "2i", 0.2469, 0.8459, 0.5201], ["H", "2i", 0.2575, 0.9861, 0.7346], ["H", "2i", 0.2642, 0.8497, 0.8903], ["Sn", "2i", 0.291, 0.6633, 0.2675], ["C", "2i", 0.2227, 0.1072, 0.1218], ["C", "2i", 0.2236, 0.1833, 0.0351], ["C", "2i", 0.2331, 0.1874, 0.2437], ["C", "2i", 0.239, 0.3418, 0.0701], ["C", "2i", 0.2442, 0.3447, 0.2778], ["C", "2i", 0.2492, 0.553, 0.6396], ["C", "2i", 0.2485, 0.631, 0.553], ["C", "2i", 0.2493, 0.4219, 0.1915], ["C", "2i", 0.2547, 0.6328, 0.7601], ["C", "2i", 0.2489, 0.7864, 0.5873], ["C", "2i", 0.2585, 0.7889, 0.7951], ["C", "2i", 0.2542, 0.8649, 0.7084], ["Cl", "2i", 0.0202, 0.7739, 0.2769], ["Cl", "2i", 0.3617, 0.7351, 0.0947], ["Cl", "2i", 0.3966, 0.1696, 0.5829]], "relaxed_in": "r²SCAN+rVV10", "starting_structure": "a measured one from the Crystallography Open Database"}, "ground_state": {"method": "r²SCAN+rVV10", "program": "our DFT code", "energy_above_hull_meV_per_atom": 290, "magnetic_order": "none"}, "notes_on_the_results": {"notes": ["The basins leave out 2% of the cell, where the density is under 0.001 electrons per bohr³.", "The remaining notes are on the crystal's structure and ground state.", "In our tests on crystals of molecules, so narrow a gap in r²SCAN+rVV10 was typically 25 to 40% narrower than HSE06's, which may itself be too narrow."]}, "run_times": {"this_property": ["Our DFT code, r²SCAN+rVV10 single point with Bader charges (54 atoms, 72 k-points): 51 s on 16 vCPUs (Intel Xeon)."]}}